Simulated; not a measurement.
{"formula": "PaMoO5", "space_group": "C2/c", "property": "band gap", "method": {"name": "HSE06, without phonons or spin–orbit coupling", "program": "dft", "known_error": "In our one test on a magnet of a 4d or 5d metal HSE06's gap was about 2 eV wider than the measured one, and in 44 magnetic insulators of 3d metals it missed by 0.7 eV on average."}, "notes": ["Whether the gap is direct is judged in the zone of the magnetic cell, which is twice as large as the crystal's primitive cell and folds its bands.", "Spin–orbit coupling, which is left out, may narrow this gap, as it does those of UO₃'s forms by 0.4 to 1.0 eV (Wei et al., 2025).", "Without it, HSE06's gaps for four of those are 0.3 to 1.3 eV wider than the measured ones.", "An atomic sphere holds only a third to three quarters of a 4d or 5d ion's spin.", "The remaining notes are on the crystal's structure and ground state.", "Few compounds of Pa have been made, so a missing competing phase is likelier than usual.", "r²SCAN can choose the wrong magnetic order, or give one to a crystal that really has none."], "caution": "Some of these results are doubtful; see the notes after them.", "values": {"band_gap_eV": 1.32, "gap_type": "direct", "least_direct_gap_eV": 1.32, "band_gap_with_spin_orbit_eV": null, "sizes_of_the_largest_moments_within_atomic_spheres_μB": {"Mo": 0.49}}, "structure": {"cell": {"a": 8.813, "b": 6.427, "c": 7.574, "beta": 115.43}, "sites": [["Pa", "4e", 0, 0.4536, 0.25], ["Mo", "4a", 0, 0, 0], ["O", "4e", 0, 0.0676, 0.25], ["O", "8f", 0.0122, 0.2977, 0.9687], ["O", "8f", 0.2453, 0.025, 0.626]], "relaxed_in": "r²SCAN", "starting_structure": "a calculated one from the Alexandria database"}, "ground_state": {"method": "r²SCAN", "program": "dft", "energy_above_hull_meV_per_atom": 57, "band_gap_eV": 0.27, "band_gap_with_spin_orbit_eV": 0.25, "magnetic_order": "antiferromagnetic"}, "notes_on_the_results": {"notes": ["HSE06 can hold up moments and open a false gap in a compound of a 4d or 5d metal that is really a metal, as many ruthenates and molybdates are.", "HSE06 with spin–orbit coupling isn't set up here for magnets. The change that the coupling makes in r²SCAN would leave a gap of 1.30 eV, but what it does to this partly filled shell there needn't hold in HSE06.", "The remaining notes are on the crystal's structure and ground state.", "The crystal lies 57 meV per atom above another structure of this formula, one built by analogy with a form of UNbO₅, in space group Pcca.", "In its magnetic order, a distortion shifts atoms by up to 0.05 Å, which is averaged out in the structure that is given."]}, "run_times": {"this_property": ["HSE06 single point with band energies, 2 runs (28 atoms, 30 k-points, spin-polarised): 16 min (bands at 7 k-points) and 28 min (bands at 10 k-points) on 16 vCPUs."]}}